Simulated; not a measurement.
{"formula": "Hf2TeS6", "space_group": "C2/m", "property": "point defect", "of": {"defect": "interstitial H"}, "method": {"name": "r²SCAN+rVV10 supercell at one k-point, searched from several starting structures in PBEsol, corrected for its size, and set against HSE06's band edges", "program": "VASP 6.6.1, with our DFT code for the band edges and the permittivity, and pydefect 0.10.1 for the correction"}, "notes": ["Charges from +1 to −1 were calculated, in a supercell of 54 atoms whose images lie 11.0 Å apart. There, at one mean-value k-point, away from Γ, VASP relaxed eleven defect structures with PBEsol, and then, with r²SCAN+rVV10, the best at each charge that the defect held. A relaxation stops, often at its first step in the second functional, once it is predicted to gain under 4 meV more in the first or 8 meV in the second, and that gain is counted. One that runs out of steps may have up to 50 meV left. The size correction (after Kumagai and Oba) uses a static permittivity of 5 to 137 by axis.", "H₂ is taken as no richer than at 1000 K and 1 bar, and all else is at 0 K. Steam and hydrogen's other gaseous compounds are counted only as solids at 0 K, so in a crystal that hydrogen reduces easily the true formation energy is higher.", "Only its likeliest places were calculated, so a lower one may have been missed. Only the nearest neighbours are listed, so longer bonds may be left out.", "The remaining notes are on the crystal's structure and ground state.", "The gap in r²SCAN+rVV10 is typically 20 to 30% too narrow, by our tests."], "values": {"host_band_gap_eV": 1.75, "stable_charges": [1, -1], "transition_levels": [{"charges": "+1/-1", "above_valence_band_eV": 1.3, "below_conduction_band_eV": 0.45}], "formation_energy_with_fermi_level_at_valence_band_top_eV": {"+1": 0.02, "0": 1.67, "-1": 2.62}, "formation_energy_with_fermi_level_in_mid_gap_eV": 0.9, "growth_for_these_energies": {"favours_the_defect": "most", "chemical_potentials_from_elements_at_0_K_eV": {"H": -0.71}, "in_equilibrium_with": ["H₂ gas at 1000 K and 1 bar"]}, "capture_of_a_carrier": {"charge_before": -1, "captures": "hole", "zero_phonon_line_eV": 0.95, "relaxation_energy_eV": 0.78, "mean_phonon_energy_meV": 23, "huang_rhys_factor": 33.5, "classical_barrier_to_nonradiative_capture_eV": 0.01, "emission_peak_if_radiative_eV": null, "emission_width_at_300_K_eV": null}}, "structure": {"cell": {"a": 16.123, "b": 3.676, "c": 7.354, "beta": 102.36}, "sites": [["Hf", "4i", 0.3307, 0, 0.6625], ["Te", "2a", 0, 0, 0], ["S", "4i", 0.1673, 0, 0.0951], ["S", "4i", 0.1698, 0, 0.5785], ["S", "4i", 0.4932, 0, 0.7389]], "relaxed_in": "r²SCAN+rVV10", "starting_structure": "a calculated one from the Alexandria database"}, "ground_state": {"method": "r²SCAN+rVV10", "program": "our DFT code", "energy_above_hull_meV_per_atom": 71, "magnetic_order": "none"}, "notes_on_the_results": {"notes": ["Aligned by the mean electrostatic potential, HSE06's valence-band top lies 0.18 eV below r²SCAN+rVV10's, and its conduction-band bottom 0.21 eV above r²SCAN+rVV10's, whose gap is 1.36 eV with the supercell's settings. These values leave out spin–orbit coupling, which hardly changes the ground state's gap. Unless it is said below, a deep level stays put while those edges move, so its depth changes by that edge's shift.", "The level (+1/−1) takes more than one electron at once (negative U), and there the charge 0 lies 0.35 eV higher.", "At a charge of +1, it has 1 S at 1.37 Å. At a charge of −1, it has 1 S at 1.34 Å, and one S atom has moved 0.7 Å towards it.", "At a charge of −1 the defect can capture a hole from the valence-band top, which frees 0.95 eV. The atoms then move, by 5.9 amu^½ Å in mass-weighted distance, and give 0.78 eV to phonons, so the emission peaks at 0.17 eV. Of that relaxation, 0.22 eV is the correction for the cell's size, mostly for the ions' polarisation beyond it. The motion and its forces are only those within the cell. By the forces that set off that motion, the phonons' mean energy is 23 meV, and so the Huang–Rhys factor is 33. That makes the band 0.32 eV wide at half its height in the cold, and 0.49 eV at 300 K. The two states' parabolas cross 0.01 eV up, which is the classical barrier to capture without light. Any error in HSE06's gap passes into these energies. This capture is at the level (0/−1), 0.95 eV above the valence-band top and 0.80 eV below the conduction-band bottom. That isn't among the levels above, since the state at a charge of 0 misses being stable by 0.35 eV where it comes nearest. In that state, with one unpaired electron and 64% of the atoms' spin on one Te and one S, it has 1 S at 1.35 Å. Stiff modes rule the phonons' mean energy, so the Huang–Rhys factor is a lower bound. By these energies so much of what the capture frees goes to phonons that it would hardly give light, so its peak and width are only for information. In our tests in GaN, this method's emission peaks were 0.15 to 0.9 eV too low.", "H is bonded at −1 as it is at +1, so it isn't a hydride there, and the two electrons are on the host."], "on_the_method": {"known_error": "This sort of defect wasn't checked systematically, but donors' levels deeper than 0.1 eV were 0.4 eV from measured ones on average, and anion vacancies' 0.6 eV; formation energies were 0.5 eV off for Schottky and Frenkel pairs, nearly all in halides, and a like calculation of neutral oxygen vacancies was 0.8 eV off."}}, "run_times": {"this_property": ["Our DFT code, r²SCAN single point, 2 runs (9 atoms): 9 s (36 k-points) and 13 s (200 k-points) on 4 vCPUs (AMD EPYC).", "Our DFT code, r²SCAN single point with band energies, 3 runs (9 atoms, 36 k-points): from 11 s (bands at 25 k-points) to 22 s (bands at 110 k-points) on 4 vCPUs (AMD EPYC), summing to 48 s.", "Our DFT code, HSE06 single point with band energies (9 atoms, 80 k-points, bands at 4 k-points): 97 s on 16 vCPUs (AMD EPYC).", "Our DFT code, r²SCAN single point with band energies (9 atoms, 96 k-points, bands at 4 k-points): 18 s on 4 vCPUs (Intel Xeon).", "Our DFT code, r²SCAN DFPT Γ-point phonons, permittivity and Born charges with their ground state (9 atoms, 80 k-points, further k-points of its own for the field's response): 38 s on 16 vCPUs (AMD EPYC).", "Our DFT code, r²SCAN DFPT Γ-point phonons with their ground state (9 atoms, 288 k-points): 74 s on 16 vCPUs (Intel Xeon).", "pydefect, finite-size charge corrections, 14 runs: 3 to 4 s each on 4 vCPUs (AMD EPYC), summing to 47 s.", "Its runs, timed or not, include those on the perfect crystal, and any on an element, but not those behind its hull of competing phases."]}}